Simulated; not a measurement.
{"material": "amorphous Si₇₉Mg₂₁ oxynitride with 58% N", "family": "silicate glasses and oxynitrides", "design": {"base": "Si", "second": "Mg", "second_percent": 21, "third": null, "third_percent": 0, "fourth": null, "fourth_percent": 0, "nitrogen": 58}, "nominal_atomic_percent": {"Mg": 8.8, "N": 33.71, "O": 24.41, "Si": 33.09}, "method": "One cell of this glass, which learned potentials quenched from the melt and DFT then relaxed. One cell's values scatter about the glass's. Springs kept the hot anions from pairing. So fast a quench leaves more disorder than a real glass has, and the composition may really crystallise or unmix. VASP then calculated the cells in r²SCAN+rVV10 at one k-point, without spin. A cell counts as relaxed if no force is over 0.15 eV/Å. A learned potential proposes how the ions follow a strain or a field, and directions in which it slides are pinned. That can leave one cell's modulus a fifth too high. The moduli are Voigt's averages, an upper bound. Neighbours are counted within 1.32 times the cation's usual distance to its three nearest anions, and their means are over the cations. The mean bond length averages each kind of bond's median. The formation energy is from the elements' crystals and molecules, whose runs had their own cutoff and k-meshes, with no correction. The electrons' responses are plain r²SCAN's. The spectrum is of independent electrons on a finer mesh, with the empty bands raised by HSE06's shift. Tauc's line is fitted where α is 30,000 to 200,000 per cm, and no gap is given where it ends well below the cells' lowest transitions. The index is at 633 nm, from ε∞ in a finite field, with that spectrum's dispersion.", "check_against_measurements": {"summary": "Against measurements on dense films and bulk glasses of oxides and oxynitrides, this method's mean error, and its root-mean-square error in a change, were: density 1% low and 5% (45 cases); Young's modulus 18% low and 21% (29 cases); index 1% high and 3% (34 cases); dielectric constant κ 3% low and 37% (76 cases); Tauc gap 13% low and 23% (31 cases, and 1 with no value). Over amorphous materials of all sorts, they were 1% high and 2% for 50 bond lengths, and 1% high and 13% for 53 coordination numbers. No formation energy or thermal conductivity was compared.", "properties": {"density": {"bar": "met", "least_change_taken_as_resolved": "12%"}, "Young's modulus": {"bar": "missed, with an error in a change of 21% (23% among films), against a bar of 11% and 64% for predicting no change", "least_change_taken_as_resolved": "26%"}, "refractive index": {"bar": "missed, with an error in a change of 4.1% among films, against a bar of 3.5% and 19% for predicting no change", "least_change_taken_as_resolved": "7%"}, "dielectric constant κ": {"bar": "missed, with an error in a change of 37% (45% among films), against a bar of 15% and 90% for predicting no change", "least_change_taken_as_resolved": "57%"}, "Tauc gap": {"bar": "missed, with an error in a change of 23%, against a bar of 9% and 39% for predicting no change", "least_change_taken_as_resolved": "26%"}, "mean bond length": {"bar": "missed, with an error in a change of 2.7% among films, against a bar of 2% and 22% for predicting no change", "least_change_taken_as_resolved": "4%"}, "mean coordination number": {"bar": "missed, with an error in a change of 13% (15% among films), against a bar of 10% and 69% for predicting no change", "least_change_taken_as_resolved": "17%"}}}, "atoms_in_the_cell": {"Mg": 9, "N": 34, "O": 24, "Si": 33}, "density_g_per_cm3": 2.857, "youngs_modulus_gpa": 165.03, "mean_coordination": 4.167, "mean_bond_length_angstrom": 1.806, "formation_energy_ev_per_atom": -1.819, "static_dielectric_constant": 8.205, "refractive_index": 1.831, "tauc_gap_ev": 5.04, "bulk_modulus_gpa": 108.782, "shear_modulus_gpa": 66.163, "electronic_dielectric_constant": 3.275, "hse06_gap_between_levels_at_gamma_ev": 4.454, "failures": [], "structure_from_the_learned_potential": {"cubic_cell_side_angstrom": 10.53, "positions_angstrom": {"Mg": [[5.458, 2.525, 2.242], [2.906, 4.118, 0.61], [6.529, 5.49, 3.487], [0.345, 5.757, 0.543], [5.667, 2.855, 8.732], [9.924, 10.463, 8.925], [9.87, 4.387, 4.197], [8.216, 9.251, 0.411], [10.183, 0.59, 1.876]], "N": [[5.405, 8.366, 7.649], [3.308, 8.219, 2.151], [5.832, 6.261, 5.712], [4.353, 6.518, 0.25], [5.131, 1.109, 4.72], [1.547, 7.659, 0.009], [6.56, 3.4, 6.503], [3.307, 0.324, 1.421], [2.58, 2.054, 5.258], [5.347, 9.214, 10.504], [7.561, 1.474, 4.706], [6.077, 5.292, 8.489], [2.058, 5.651, 1.69], [8.458, 5.191, 2.722], [0.641, 6.41, 7.907], [0.179, 6.272, 3.776], [8.829, 1.251, 7.165], [4.067, 4.554, 6.277], [7.168, 9.341, 5.722], [2.952, 9.737, 4.125], [9.671, 7.377, 1.33], [10.38, 1.88, 9.319], [10.175, 2.49, 4.892], [1.285, 1.444, 2.858], [3.177, 6.364, 4.058], [5.792, 0.875, 7.786], [7.758, 9.837, 8.921], [5.668, 1.438, 0.445], [1.092, 4.469, 9.679], [6.899, 7.478, 9.966], [6.232, 7.223, 2.138], [5.262, 8.352, 4.42], [8.275, 7.859, 3.792], [7.68, 2.213, 9.219]], "O": [[10.179, 9.76, 0.22], [8.221, 5.153, 10.365], [8.334, 0.696, 1.079], [3.602, 2.98, 2.107], [3.65, 0.371, 9.329], [3.663, 2.359, 7.689], [7.363, 3.134, 1.299], [9.533, 10.283, 4.874], [5.981, 3.616, 3.812], [1.464, 4.059, 3.876], [3.446, 7.439, 6.187], [1.586, 3.96, 6.958], [9.982, 3.671, 1.012], [2.548, 8.613, 8.286], [3.567, 6.311, 8.39], [1.817, 2.413, 0.478], [8.449, 6.608, 8.063], [10.463, 8.605, 8.454], [9.559, 7.946, 6.123], [4.262, 4.002, 9.777], [3.498, 10.462, 6.628], [9.655, 4.03, 7.803], [0.942, 9.365, 2.221], [6.743, 9.961, 3.057]], "Si": [[7.382, 0.78, 8.113], [3.509, 0.558, 5.104], [8.468, 4.33, 1.262], [5.631, 7.613, 0.642], [2.543, 1.803, 1.812], [9.335, 6.743, 2.896], [0.488, 3.026, 10.309], [2.545, 9.75, 2.458], [3.655, 8.095, 3.846], [5.795, 4.831, 6.761], [5.955, 8.08, 5.981], [2.874, 6.99, 1.045], [9.184, 2.53, 8.321], [2.961, 3.225, 6.504], [0.327, 8.492, 0.962], [0.661, 4.681, 8.08], [9.788, 7.341, 7.562], [1.701, 5.636, 3.367], [9.109, 1.309, 5.414], [4.576, 5.512, 9.389], [6.642, 8.334, 3.281], [4.54, 0.204, 0.185], [8.72, 8.876, 5.114], [7.459, 6.06, 9.233], [4.0, 6.035, 5.49], [1.218, 2.418, 4.248], [3.798, 7.787, 7.716], [6.266, 2.575, 5.06], [6.544, 0.109, 4.577], [7.32, 1.73, 0.346], [1.321, 7.73, 8.842], [4.164, 0.778, 7.846], [6.345, 8.889, 9.052]]}}, "structure_relaxed_by_dft": {"cubic_cell_side_angstrom": 10.525, "positions_angstrom": {"Mg": [[5.47, 2.553, 2.224], [2.908, 4.109, 0.603], [6.526, 5.49, 3.489], [0.343, 5.761, 0.544], [5.666, 2.849, 8.721], [9.924, 10.464, 8.909], [9.874, 4.386, 4.165], [8.248, 9.213, 0.389], [10.176, 0.575, 1.896]], "N": [[5.407, 8.355, 7.646], [3.3, 8.217, 2.156], [5.83, 6.258, 5.708], [4.354, 6.508, 0.253], [5.122, 1.099, 4.739], [1.551, 7.65, 0.01], [6.535, 3.378, 6.515], [3.3, 0.322, 1.429], [2.573, 2.054, 5.266], [5.33, 9.209, 10.49], [7.551, 1.472, 4.703], [6.079, 5.3, 8.479], [2.058, 5.642, 1.688], [8.449, 5.202, 2.708], [0.646, 6.409, 7.895], [0.179, 6.274, 3.753], [8.821, 1.253, 7.156], [4.062, 4.551, 6.272], [7.17, 9.334, 5.71], [2.95, 9.734, 4.134], [9.654, 7.388, 1.311], [10.382, 1.886, 9.301], [10.164, 2.491, 4.878], [1.291, 1.431, 2.871], [3.167, 6.366, 4.061], [5.782, 0.857, 7.819], [7.768, 9.823, 8.914], [5.666, 1.432, 0.464], [1.099, 4.473, 9.675], [6.904, 7.477, 9.968], [6.213, 7.217, 2.144], [5.258, 8.353, 4.421], [8.271, 7.861, 3.781], [7.678, 2.204, 9.219]], "O": [[10.199, 9.769, 0.211], [8.22, 5.147, 10.352], [8.339, 0.684, 1.077], [3.608, 2.981, 2.104], [3.632, 0.391, 9.343], [3.674, 2.365, 7.685], [7.358, 3.131, 1.297], [9.53, 10.281, 4.858], [5.98, 3.615, 3.81], [1.462, 4.058, 3.88], [3.451, 7.437, 6.185], [1.577, 3.955, 6.952], [9.978, 3.674, 1.01], [2.553, 8.617, 8.289], [3.556, 6.304, 8.39], [1.808, 2.416, 0.491], [8.447, 6.612, 8.048], [10.456, 8.604, 8.45], [9.56, 7.931, 6.105], [4.272, 3.996, 9.772], [3.49, 10.459, 6.641], [9.641, 4.037, 7.806], [0.933, 9.353, 2.231], [6.729, 9.96, 3.052]], "Si": [[7.379, 0.771, 8.111], [3.498, 0.559, 5.115], [8.46, 4.332, 1.258], [5.628, 7.614, 0.644], [2.543, 1.803, 1.82], [9.328, 6.749, 2.883], [0.49, 3.028, 10.298], [2.535, 9.749, 2.47], [3.648, 8.093, 3.85], [5.79, 4.825, 6.752], [5.953, 8.074, 5.98], [2.878, 6.984, 1.052], [9.175, 2.529, 8.315], [2.959, 3.229, 6.503], [0.334, 8.492, 0.955], [0.659, 4.681, 8.076], [9.79, 7.343, 7.551], [1.704, 5.633, 3.363], [9.099, 1.311, 5.407], [4.583, 5.51, 9.382], [6.634, 8.331, 3.279], [4.532, 0.205, 0.197], [8.724, 8.873, 5.103], [7.458, 6.063, 9.223], [3.997, 6.029, 5.484], [1.215, 2.42, 4.252], [3.798, 7.783, 7.717], [6.252, 2.565, 5.058], [6.535, 0.105, 4.575], [7.317, 1.718, 0.348], [1.327, 7.726, 8.838], [4.153, 0.781, 7.859], [6.344, 8.891, 9.05]]}}, "run_times": ["melt and quench on the learned potential PET-MAD-S 1.6 (with VASP's single points, to correct its pressure), 6 runs (96 to 103 atoms): 4,830 to 5,321 s each on 4 vCPUs (AMD EPYC).", "r²SCAN+rVV10 relaxation in VASP, 6 runs (96 to 103 atoms): 200 to 390 s each on 16 vCPUs (AMD EPYC, Intel Xeon).", "r²SCAN response to a field in VASP, 4 runs (96 to 100 atoms): 603 to 858 s each on 16 vCPUs (AMD EPYC, Intel Xeon).", "r²SCAN+rVV10 force constants in VASP, 4 runs (96 to 100 atoms): 363 to 887 s each on 16 vCPUs (AMD EPYC, Intel Xeon).", "r²SCAN+rVV10 elastic constants in VASP, 6 runs (96 to 103 atoms): 497 to 1,014 s each on 16 vCPUs (AMD EPYC, Intel Xeon).", "HSE06 levels in VASP, 4 runs (96 to 100 atoms): 92 to 179 s each on 16 vCPUs (AMD EPYC, Intel Xeon).", "r²SCAN optical spectrum in VASP, 4 runs (96 to 100 atoms): 284 to 504 s each on 16 vCPUs (AMD EPYC, Intel Xeon)."]}